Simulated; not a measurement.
{"formula": "Li3Al3(PO4)3(OH)2F", "space_group": "P1", "property": "orbital make-up of the electronic states", "method": {"name": "r²SCAN, with Löwdin's projections of the states", "program": "our DFT code", "known_error": "In our tests on 61 crystals, our DFT code and VASP agreed within 0.05 eV on a centre and 1 point on a share nine times in ten, but another choice of orbitals often changes a share by 10 to 60% of itself, and typically moves a centre by 0.1 eV, or by 0.3 for an early metal's d and 0.7 for a metal's p."}, "notes": ["Our DFT code projects the states on free atoms' orbitals, made orthogonal by Löwdin's method, and our own script averages over energy, so counts and shares are approximate.", "A shell's centre is the mean energy of the middle 80% of its filled states, over all its element's atoms, and its marks are the means around their 10% and 90% points. Its count includes its share of the bonds, so a formally empty shell has one too.", "What a shell has below the lowest energy that is counted, as in the 2s bands of N, O and F, is left out, so its count can be short.", "Energies are from the valence-band top, and states are counted down to −12 eV. A shell may have gaps between its marks, so its centre is a mean and needn't be a level. Weight in a distant band can pull a mark far out, and the centre too.", "The shares of the highest filled and the lowest empty state are means over any states that are degenerate with them. Those within 0.3 eV can differ, since a flatter band nearby can outweigh that state.", "The remaining notes are on the crystal's structure and ground state.", "The gap in r²SCAN is typically 20 to 30% too narrow, by our tests."], "caution": "Some of these results are doubtful; see the notes after them.", "structure": {"cell": {"a": 5.037, "b": 7.079, "c": 14.051, "alpha": 90.99, "beta": 93.4, "gamma": 106.62}, "sites": [["Li", "1a", 0, 0, 0], ["Li", "1a", 0.1846, 0.6678, 0.0516], ["Li", "1a", 0.3317, 0.318, 0.3325], ["Li", "1a", 0.5173, 1.0015, 0.3848], ["Li", "1a", 0.6625, 0.6642, 0.6696], ["Li", "1a", 0.8462, 0.3313, 0.7202], ["Al", "1a", 0.2585, 0.9908, 0.1935], ["Al", "1a", 0.2601, 0.9976, 0.6923], ["Al", "1a", 0.5948, 0.3297, 0.0256], ["Al", "1a", 0.5905, 0.3283, 0.5266], ["Al", "1a", 0.9236, 0.658, 0.3591], ["Al", "1a", 0.926, 0.6602, 0.8612], ["H", "1a", 0.0127, 0.4079, 0.9537], ["H", "1a", 0.343, 0.7377, 0.2851], ["H", "1a", 0.5034, 0.5797, 0.4332], ["H", "1a", 0.6771, 0.075, 0.6199], ["P", "1a", 0.1899, 0.6024, 0.568], ["P", "1a", 0.3228, 0.3837, 0.8183], ["P", "1a", 0.5266, 0.9379, 0.8983], ["P", "1a", 0.6582, 0.7181, 0.1498], ["P", "1a", 0.8595, 0.2684, 0.2318], ["P", "1a", 0.9889, 0.0505, 0.4852], ["O", "1a", 0.0335, 0.1233, 0.2443], ["O", "1a", 0.1511, 0.5296, 0.8052], ["O", "1a", 0.1694, 0.2091, 0.7506], ["O", "1a", 0.1851, 0.6589, 0.4633], ["O", "1a", 0.2268, 0.8229, 0.2978], ["O", "1a", 0.2295, 0.8435, 0.9307], ["O", "1a", 0.2867, 0.1432, 0.4547], ["O", "1a", 0.3278, 0.3234, 0.9228], ["O", "1a", 0.3435, 0.7789, 0.6347], ["O", "1a", 0.3602, 0.4556, 0.5823], ["O", "1a", 0.4846, 0.8631, 0.1368], ["O", "1a", 0.505, 0.5432, 0.0822], ["O", "1a", 0.5109, 0.998, 0.7955], ["O", "1a", 0.5624, 0.1722, 0.264], ["O", "1a", 0.56, 0.1604, 0.631], ["O", "1a", 0.6198, 0.4944, 0.4205], ["O", "1a", 0.6206, 0.4807, 0.7877], ["O", "1a", 0.6651, 0.6599, 0.2541], ["O", "1a", 0.6784, 0.1119, 0.9669], ["O", "1a", 0.7, 0.7927, 0.9114], ["O", "1a", 0.8196, 0.1982, 0.4718], ["O", "1a", 0.8372, 0.8764, 0.4169], ["O", "1a", 0.8434, 0.3297, 0.1293], ["O", "1a", 0.8953, 0.4932, 0.9648], ["O", "1a", 0.8922, 0.5123, 0.599], ["O", "1a", 0.9555, 0.8152, 0.1186], ["O", "1a", 0.9918, 0.9901, 0.5897], ["O", "1a", 1.0102, 0.441, 0.3013], ["F", "1a", 0.3044, 0.1527, 0.0862], ["F", "1a", 0.97, 0.8188, 0.7533]], "relaxed_in": "r²SCAN", "starting_structure": "a calculated one from the Materials Project"}, "values": {"filled_shells": {"Al 3p": {"electrons_per_atom": 0.7, "centre_eV": -5.17, "lower_mark_eV": -7.8, "upper_mark_eV": -2.6}, "H 1s": {"electrons_per_atom": 0.3, "centre_eV": -5.76, "lower_mark_eV": -6.7, "upper_mark_eV": -4.1}, "P 3p": {"electrons_per_atom": 1.1, "centre_eV": -5.25, "lower_mark_eV": -6.7, "upper_mark_eV": -2.7}, "O 2p": {"electrons_per_atom": 5.1, "centre_eV": -2.91, "lower_mark_eV": -6.6, "upper_mark_eV": -0.6}, "F 2p": {"electrons_per_atom": 5.7, "centre_eV": -4.27, "lower_mark_eV": -6.2, "upper_mark_eV": -2.4}}, "shares_within_0.3_eV_of_the_valence_band_top_percent": {"O 2p": 98, "the rest": 1}, "shares_within_0.3_eV_of_the_conduction_band_bottom_percent": {"H 1s": 6, "O 2p": 3, "Al 3p": 2, "P 3p": 1, "the rest": 88}, "shares_of_the_highest_filled_state_percent": {"O 2p": 98, "the rest": 1}, "shares_of_the_lowest_empty_state_percent": {"H 1s": 6, "O 2p": 2, "P 3p": 1, "the rest": 92}}, "ground_state": {"method": "r²SCAN", "program": "our DFT code", "energy_above_hull_meV_per_atom": 1, "magnetic_order": "none"}, "notes_on_the_results": {"notes": ["The rest of the states lies in shells that aren't named, such as most elements' outer s, or in no orbital, as between the atoms. At the conduction-band bottom it is so large that the named shells are a poor description. Most metals' empty p shells aren't projected on, so their neighbours' counts and shares take in part of that weight.", "The remaining notes are on the crystal's structure and ground state.", "The crystal's relaxation moved far from the starting structure."]}, "run_times": {"this_property": ["Our DFT code, r²SCAN single point with density of states (52 atoms, 60 k-points, 384-point k-mesh for the density of states): 7.5 min on 16 vCPUs (Intel Xeon)."]}}